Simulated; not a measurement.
{"formula": "Hf2Ti4Sn3N3", "space_group": "C2/c", "property": "electric field gradients and quadrupole couplings", "method": {"name": "r²SCAN", "program": "dft", "known_error": "In our tests on 74 crystals, 83 quadrupole couplings of various elements lay typically 10% from the measured ones, and within 25% four times in five, though small ones can be far off."}, "notes": ["The gradients are for atoms at rest. Vzz is the tensor's principal value of largest size. A coupling is the size of eQVzz/h, for the isotope's tabulated quadrupole moment Q (Stone, IAEA, INDC(NDS)-0833, 2021). A site's number counts its element's sites in the structure's order.", "Spin–orbit coupling is left out, which can move the gradients at and beside Hf and Sn. In our tests it moved some heavy elements' by next to nothing, and Bi's in Bi₂Se₃ by over half."], "structure": {"cell": {"a": 9.518, "b": 5.498, "c": 14.243, "beta": 102.86}, "sites": [["Hf", "8f", 0.0552, 0.0843, 0.9125], ["Ti", "8f", 0.1102, 0.4195, 0.0802], ["Ti", "8f", 0.2217, 0.4154, 0.4196], ["Sn", "4e", 0, 0.5638, 0.25], ["Sn", "8f", 0.1764, 0.0931, 0.2497], ["N", "4c", 0.25, 0.25, 0], ["N", "8f", 0.0834, 0.2501, 0.5001]], "relaxed_in": "r²SCAN", "starting_structure": "a calculated one from the Open Quantum Materials Database"}, "values": {"sites": {"Hf": {"Vzz_1e21_V_per_m2": 5.86, "asymmetry": 0.01, "isotope": "177Hf", "quadrupole_coupling_size_MHz": 477, "highest_NQR_line_MHz": 102}, "Ti1": {"Vzz_1e21_V_per_m2": 1.14, "asymmetry": 0.28, "isotope": "49Ti", "quadrupole_coupling_size_MHz": 6.79, "highest_NQR_line_MHz": 1.44}, "Ti2": {"Vzz_1e21_V_per_m2": 1.1, "asymmetry": 0.31, "isotope": "49Ti", "quadrupole_coupling_size_MHz": 6.54, "highest_NQR_line_MHz": 1.39}, "Sn1": {"Vzz_1e21_V_per_m2": -25.2, "asymmetry": 0.01}, "Sn2": {"Vzz_1e21_V_per_m2": -25.1, "asymmetry": 0.01}, "N1": {"Vzz_1e21_V_per_m2": -0.49, "asymmetry": 0.12, "Vzz_axis": "at 85° to its shortest bond (to Ti)", "isotope": "14N", "quadrupole_coupling_size_MHz": 0.242, "highest_NQR_line_MHz": 0.189}, "N2": {"Vzz_1e21_V_per_m2": 0.3, "asymmetry": 0.56, "Vzz_axis": "towards a neighbouring Ti", "isotope": "14N", "quadrupole_coupling_size_MHz": 0.147, "highest_NQR_line_MHz": 0.131}}}, "ground_state": {"method": "r²SCAN", "program": "dft", "energy_above_hull_meV_per_atom": 50, "magnetic_order": "none"}, "notes_on_the_results": {"notes": ["By Löwdin's projections, N1's p orbital along the axis of Vzz holds 1.41 electrons, and the two across it 1.40 each on average; N2's p orbital along the axis of Vzz holds 1.40 electrons, and the two across it 1.41 each on average. These counts move charge from anions to cations, so they compare only between sites with like neighbours, and to about 0.03 electron. In our tests an imbalance of under 0.2 electron followed the gradient poorly.", "At Hf, Ti1, Ti2, Sn1 and Sn2, a coarser mesh of k-points may change the gradient by up to a quarter, or by 0.04 × 10²¹ V/m² where it is small."]}, "run_times": {"this_property": ["r²SCAN single point with electric field gradients, 2 runs (24 atoms): 33 s (576 k-points) and 53 s (243 k-points) on 16 vCPUs.", "r²SCAN single point (24 atoms, 243 k-points): 23 s on 16 vCPUs (AMD EPYC).", "Together these used 29 vCPU-minutes."]}}